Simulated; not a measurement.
{"property": "hyperfine couplings of a paramagnetic defect, as ESR and ENDOR would see them", "host": "polar orthorhombic HfO₂", "formula": "HfO2", "defect": "N on a site of O next to Sc on a site of Hf", "symbol": "N_O–Sc_Hf", "charge": 3, "spin_S": "1/2", "lies_on": "site 1 of O's 2 kinds (3 Hf at a mean 2.10 Å in the crystal)", "method": "Every coupling is calculated by DFT, and not measured, in the plane-wave PAW program VASP 6.6.1 (a patched build), with the tensors as in Szász, Hornos, Marsman and Gali (Phys. Rev. B 88, 075202). Each is under its method's name: the screened hybrid HSE06; DD-PBE0, an unscreened hybrid with a share of 1/ε∞ = 0.212 of exact exchange (with ε∞ from r²SCAN in our DFT code); the meta-GGA r²SCAN; or the GGA PBEsol. With less exact exchange a trapped carrier tends to spread further. The cell has 144 sites, on r²SCAN's lattice from our DFT code, with the Γ point alone, a cutoff of 400 eV and the PAW files Hf_sv, N, O and Sc_sv. The starting structure and the spin came from an earlier search over sites, shapes and spins, in r²SCAN and HSE06 in our DFT code. HSE06 relaxed it at that spin, aiming at forces under 0.05 eV/Å. Each method was then made self-consistent at that one structure and spin, from HSE06's orbitals. The contact term includes VASP's perturbative term for the core's polarisation at N, O and Sc, which VASP finds with a GGA's potential in every method. It leaves out the frozen core's polarisation at Hf. No quadrupole coupling is given for Hf, as the field gradient there depends too much on the PAW file or on spin–orbit coupling. The calculation is scalar-relativistic, with no spin–orbit coupling, and so has no g shift and no orbital term. It has no vibrations either. Nuclear spins, moments and abundances are from EasySpin's table, after Stone (IAEA INDC(NDS)-0658 and 0650).", "lab_check": "For nuclei other than transition-metal guests' own, the method passed its check against 73 measured couplings of 45 centres: HSE06's median error in a coupling's size was 7%, with 65 within 30%. DD-PBE0's was 7%, r²SCAN's 10% and PBEsol's 19%. HSE06's median error in 16 measured quadrupole couplings' sizes was 8%, and 58 of 71 centres had the point group of their source's model. Signs weren't checked, and many of the measured values were read from abstracts or from others' tables. Another 8 measured centres have no finished calculation.", "known_error": "In tests in HSE06 on a few centres, the largest coupling of the atom with the most spin changed by up to 7% in a cell twice as large (5 centres, in SiC, AlN, Si₃N₄ and HfO₂), by up to 3% with a higher cutoff and finer grids (9 centres), and by under 1% when relaxed further (10). In the first two of those tests, weaker couplings changed by up to 11% and 6%. All of those were at the Γ point. For five more centres in smaller cells of InGaZnO₄, In₂O₃ and ZnO, three of them at a mean-value point, the higher cutoff and finer grids changed none by over 4%. In narrower gaps the spin reaches further, and the errors are larger: for Se⁺ in Si, in PBEsol, 512 sites on a mesh changed the nearest Si's coupling by about 20%, and a weaker one by over a factor of two. Each PAW file was tested on a few small radicals or free ions, against all-electron X2C in PySCF in the same functional, with the coupling's operator by our own code. Each isotope below has VASP's error in a for the worst test with s-like spin, and for the worst with pure p or d spin, whose a comes from polarisation alone, where there was such a test. Those errors are percentages of the all-electron HSE06 value, and a positive one lies on the side away from zero. With p or d spin, much of r²SCAN's and PBEsol's difference from HSE06 in a is this error in the core's treatment, so b and the atoms' spins compare the functionals more fairly. The field gradients weren't tested in that way. Quadrupole couplings of B, Zn, Ga, Ge and In may be somewhat off. Searching 61 defects again, with three times the random moves, found a lower state at 7 of their 183 stable charges (4%).", "definitions": "Couplings are for H = S·A·I, with the state's whole spin S, and include the sign of the isotope's magnetic moment. The isotropic part a is the contact term. The axial part b is half of the dipolar principal value of largest size, so an axial tensor has a + 2b along its axis and a − b across it. At g = 2, 28.0 MHz splits a line by 1 mT. Vzz is the electric field gradient's principal value of largest size, and η is |Vxx − Vyy|/|Vzz|. In the methods other than HSE06, b and Vzz are from the principal values whose axes lie nearest to HSE06's. An atom's spin is the net spin, in electrons, of all the space that is nearer to it than to any other atom, so a vacancy's is shared among its neighbours. The parts by angular momentum are those within its PAW sphere, which misses much of a diffuse orbital and can take in some of a neighbour's. Places are in Å from the defect's middle. They and the axes are in the Cartesian frame of the primitive cell below. A small v is a vacancy.", "notes": ["In the search for starts this host's cell held electrons even around isovalent Zr, so a weakly held electron may be partly the host's own."], "structure_in_HSE06": {"in_words": "One N lies between the sites, with 2 O at 1.34 to 1.35 Å, 1 Sc at 2.29 Å and 1 Hf at 2.30 Å. One Sc lies 0.52 Å from a 7-fold site of Hf, with 6 O at 1.96 to 2.27 Å and 1 N at 2.29 Å. A 3-fold site of O is empty, 1.36 Å from the N and 2.53 Å from the Sc. Those two atoms are 2.29 Å apart. Of the host's other atoms, these have drawn apart: Hf–O from 2.14 to 2.81 Å.", "atoms_as_element_x_y_z_spin": ["N 0.05 -0.86 0.34 0.57", "Sc -0.98 1.18 0.18 0.01", "O -1.08 -0.89 -0.39 0.19", "O -0.26 -0.45 1.59 0.14", "O -2.28 1.75 1.53 0.00", "O 0.32 1.97 -1.16 0.01", "O -2.46 1.74 -1.11 0.00", "O 0.42 2.05 1.46 0.01", "Hf 1.91 -2.21 0.25 0.00", "Hf 1.53 0.81 -2.53 0.00", "O 0.41 -3.06 1.51 0.02", "O 3.38 -0.98 -0.54 0.00", "O 0.30 -2.97 -1.09 0.00", "O -0.23 -0.29 -3.02 0.00", "O 2.84 1.61 -1.10 0.00", "O 2.32 -0.99 1.95 0.00", "O -1.65 3.95 -0.49 0.00", "O 2.31 -0.99 -3.04 0.00"]}, "spin_on_all_atoms_by_element": {"HSE06": {"Hf": 0.02, "N": 0.57, "O": 0.4, "Sc": 0.01}, "DD-PBE0": {"Hf": 0.02, "N": 0.56, "O": 0.41, "Sc": 0.01}, "r²SCAN": {"Hf": 0.02, "N": 0.55, "O": 0.42, "Sc": 0.02}, "PBEsol": {"Hf": 0.03, "N": 0.5, "O": 0.45, "Sc": 0.03}}, "isotopes": {"¹⁴N": {"I": "1", "γ/2π_MHz/T": 3.078, "Q_barn": 0.02044, "natural_abundance_percent": 99.632, "tests_on_radicals": {"with s-like spin": {"all_electron_a_in_HSE06_MHz": 127, "VASP's_error_percent": {"HSE06": 2, "r²SCAN": 13, "PBEsol": 5}}, "with pure p spin": {"all_electron_a_in_HSE06_MHz": 26.2, "VASP's_error_percent": {"HSE06": 6, "r²SCAN": 67, "PBEsol": 22}}, "VASP's_error_in_b_in_HSE06_percent": 3}}, "⁴⁵Sc": {"I": "7/2", "γ/2π_MHz/T": 10.359, "Q_barn": -0.22, "natural_abundance_percent": 100.0, "tests_on_radicals": {"with pure d spin": {"all_electron_a_in_HSE06_MHz": -230, "VASP's_error_percent": {"HSE06": 3, "r²SCAN": -24, "PBEsol": 4}}, "with s-like spin": {"all_electron_a_in_HSE06_MHz": 1569, "VASP's_error_percent": {"HSE06": -4, "r²SCAN": 1, "PBEsol": -4}}, "VASP's_error_in_b_in_HSE06_percent": 13}}, "¹⁷O": {"I": "5/2", "γ/2π_MHz/T": -5.774, "Q_barn": -0.0256, "natural_abundance_percent": 0.038, "tests_on_radicals": {"with s-like spin": {"all_electron_a_in_HSE06_MHz": -275, "VASP's_error_percent": {"HSE06": 3, "r²SCAN": 15, "PBEsol": 6}}, "with pure p spin": {"all_electron_a_in_HSE06_MHz": -58.8, "VASP's_error_percent": {"HSE06": 5, "r²SCAN": 69, "PBEsol": 19}}, "VASP's_error_in_b_in_HSE06_percent": 2}}, "¹⁷⁷Hf": {"I": "7/2", "γ/2π_MHz/T": 1.728, "Q_barn": 3.37, "natural_abundance_percent": 18.6, "tests_on_radicals": {"with pure d spin": "none", "with s-like spin": {"all_electron_a_in_HSE06_MHz": 511, "VASP's_error_percent": {"HSE06": 10, "r²SCAN": 10, "PBEsol": 12}}, "VASP's_error_in_b_in_HSE06_percent": -7}}}, "about_the_shells": "No symmetry was imposed on the runs. The approximate point group has those of the crystal's operations that keep the nearby atoms within 0.07 Å (0.2 Å in a flexible network, if its bonds match), and the main spins and their couplings within 15%, in HSE06 or on a mesh if one was run. Spins and tensors are averaged over it, since the supercell and its k-point often have less symmetry than the defect. Where they split like nuclei by more than that, the group found is too low. A shell is the nuclei of one element that lie about as far from the defect's middle and whose principal values match within about 5% of the largest, by symmetry or by chance. Its values are their mean, and its place, neighbours and axis are those of one of them. Only the defect's own atoms, those with the most spin and the most strongly coupled are given, and none that lies nearly as close to the defect's image in the next cell. The values are for one frozen structure, whose spin can be gathered on fewer atoms than ESR finds. A real centre that hops or tunnels between like distortions shows their average, and one on another of the host's sites may differ.", "approximate_point_group": "C1", "shells": [{"nucleus": "¹⁴N", "count": 1, "role": "the defect's own and the one with the most spin in HSE06", "place_Å": "0.05 -0.86 0.34", "neighbours": "2 O at 1.34 to 1.35 Å, 1 Sc at 2.29 Å and 1 Hf at 2.30 Å", "spin_on_each_atom": {"HSE06": 0.572, "DD-PBE0": 0.563, "r²SCAN": 0.549, "PBEsol": 0.496}, "spin_in_its_sphere_in_HSE06": {"s": 0.018, "p": 0.411}, "isotropic_a_MHz": {"HSE06": 32.8, "DD-PBE0": 30.3, "r²SCAN": 45.1, "PBEsol": 17.1}, "core's_part_of_a_in_HSE06_MHz": -34.6, "axial_b_MHz": {"HSE06": 35.1, "DD-PBE0": 34.5, "r²SCAN": 34.5, "PBEsol": 29.6}, "principal_values_in_HSE06_MHz": [103, -2.95, -1.51], "axis_of_b_in_HSE06": "0.14 0.95 -0.27", "quadrupole_coupling_eQVzz/h_MHz": {"HSE06": 4.62, "DD-PBE0": 4.62, "r²SCAN": 4.68, "PBEsol": 4.52}, "η_in_HSE06": 0.3}, {"nucleus": "⁴⁵Sc", "count": 1, "role": "the defect's own", "place_Å": "-0.98 1.18 0.18", "from_the_nearest_atom_with_the_most_spin_Å": 2.29, "neighbours": "6 O at 1.96 to 2.27 Å and 1 N at 2.29 Å", "spin_on_each_atom": {"HSE06": 0.013, "DD-PBE0": 0.014, "r²SCAN": 0.015, "PBEsol": 0.025}, "spin_in_its_sphere_in_HSE06": {"s": -0.001, "d": 0.009}, "isotropic_a_MHz": {"HSE06": -19.5, "DD-PBE0": -18.4, "r²SCAN": -17.5, "PBEsol": -12.5}, "core's_part_of_a_in_HSE06_MHz": -1.25, "axial_b_MHz": {"HSE06": 3.56, "DD-PBE0": 3.57, "r²SCAN": 3.59, "PBEsol": 3.71}, "principal_values_in_HSE06_MHz": [-24.3, -21.9, -12.4], "axis_of_b_in_HSE06": "0.98 0.20 0.01", "quadrupole_coupling_eQVzz/h_MHz": {"HSE06": -32.8, "DD-PBE0": -32.8, "r²SCAN": -32.6, "PBEsol": -32.4}, "η_in_HSE06": 0.46}, {"nucleus": "¹⁷O", "count": 1, "place_Å": "-1.08 -0.89 -0.39", "from_the_nearest_atom_with_the_most_spin_Å": 1.34, "neighbours": "1 N at 1.34 Å, 1 Sc at 2.14 Å and 2 Hf at 2.36 to 2.81 Å", "spin_on_each_atom": {"HSE06": 0.19, "DD-PBE0": 0.192, "r²SCAN": 0.189, "PBEsol": 0.194}, "spin_in_its_sphere_in_HSE06": {"s": 0.003, "p": 0.151}, "isotropic_a_MHz": {"HSE06": -20.1, "DD-PBE0": -18.2, "r²SCAN": -28.7, "PBEsol": -8.61}, "core's_part_of_a_in_HSE06_MHz": 27.6, "axial_b_MHz": {"HSE06": -35.4, "DD-PBE0": -35.3, "r²SCAN": -34.5, "PBEsol": -33.4}, "principal_values_in_HSE06_MHz": [-90.9, 16.4, 14.1], "axis_of_b_in_HSE06": "0.29 0.90 -0.32", "quadrupole_coupling_eQVzz/h_MHz": {"HSE06": -12.2, "DD-PBE0": -12.1, "r²SCAN": -12.0, "PBEsol": -11.2}, "η_in_HSE06": 0.41}, {"nucleus": "¹⁷O", "count": 1, "place_Å": "-0.26 -0.45 1.59", "from_the_nearest_atom_with_the_most_spin_Å": 1.35, "neighbours": "1 N at 1.35 Å, 1 Sc at 2.27 Å and 2 Hf at 2.30 to 2.43 Å", "spin_on_each_atom": {"HSE06": 0.143, "DD-PBE0": 0.144, "r²SCAN": 0.145, "PBEsol": 0.15}, "spin_in_its_sphere_in_HSE06": {"s": 0.003, "p": 0.108}, "isotropic_a_MHz": {"HSE06": -18.6, "DD-PBE0": -17.3, "r²SCAN": -26.3, "PBEsol": -10.4}, "core's_part_of_a_in_HSE06_MHz": 19.8, "axial_b_MHz": {"HSE06": -26.7, "DD-PBE0": -26.7, "r²SCAN": -26.6, "PBEsol": -25.8}, "principal_values_in_HSE06_MHz": [-72.0, 9.15, 6.99], "axis_of_b_in_HSE06": "0.14 0.92 -0.35", "quadrupole_coupling_eQVzz/h_MHz": {"HSE06": -12.6, "DD-PBE0": -12.5, "r²SCAN": -12.4, "PBEsol": -11.6}, "η_in_HSE06": 0.51}, {"nucleus": "¹⁷⁷Hf", "count": 1, "place_Å": "-1.23 -2.15 2.79", "from_the_nearest_atom_with_the_most_spin_Å": 3.05, "neighbours": "7 O at 2.08 to 2.30 Å", "spin_on_each_atom": {"HSE06": 0.009, "DD-PBE0": 0.01, "r²SCAN": 0.01, "PBEsol": 0.012}, "spin_in_its_sphere_in_HSE06": {"s": 0.001, "p": 0.002, "d": 0.005}, "isotropic_a_MHz": {"HSE06": 26.0, "DD-PBE0": 26.6, "r²SCAN": 28.1, "PBEsol": 30.1}, "axial_b_MHz": {"HSE06": 3.26, "DD-PBE0": 3.34, "r²SCAN": 3.36, "PBEsol": 3.85}, "principal_values_in_HSE06_MHz": [32.6, 22.8, 22.8], "axis_of_b_in_HSE06": "0.60 0.68 -0.43"}, {"nucleus": "¹⁷O", "count": 1, "place_Å": "0.41 -3.06 1.51", "from_the_nearest_atom_with_the_most_spin_Å": 2.51, "neighbours": "4 Hf at 2.12 to 2.28 Å", "spin_on_each_atom": {"HSE06": 0.018, "DD-PBE0": 0.018, "r²SCAN": 0.02, "PBEsol": 0.022}, "spin_in_its_sphere_in_HSE06": {"s": 0.001, "p": 0.014}, "isotropic_a_MHz": {"HSE06": -4.81, "DD-PBE0": -4.62, "r²SCAN": -5.8, "PBEsol": -3.5}, "core's_part_of_a_in_HSE06_MHz": 2.31, "axial_b_MHz": {"HSE06": -3.27, "DD-PBE0": -3.3, "r²SCAN": -3.65, "PBEsol": -3.58}, "principal_values_in_HSE06_MHz": [-11.4, -1.59, -1.5], "axis_of_b_in_HSE06": "-0.20 0.80 -0.56", "quadrupole_coupling_eQVzz/h_MHz": {"HSE06": -1.46, "DD-PBE0": -1.45, "r²SCAN": -1.44, "PBEsol": -1.36}, "η_in_HSE06": 0.16}, {"nucleus": "¹⁷⁷Hf", "count": 1, "place_Å": "1.91 -2.21 0.25", "from_the_nearest_atom_with_the_most_spin_Å": 2.3, "neighbours": "6 O at 2.04 to 2.23 Å and 1 N at 2.30 Å", "spin_on_each_atom": {"HSE06": 0.003, "DD-PBE0": 0.003, "r²SCAN": 0.003, "PBEsol": 0.006}, "spin_in_its_sphere_in_HSE06": {"d": 0.003}, "isotropic_a_MHz": {"HSE06": -8.3, "DD-PBE0": -7.98, "r²SCAN": -10.5, "PBEsol": -6.92}, "axial_b_MHz": {"HSE06": 0.85, "DD-PBE0": 0.87, "r²SCAN": 0.78, "PBEsol": 0.9}, "principal_values_in_HSE06_MHz": [-9.6, -8.7, -6.59], "axis_of_b_in_HSE06": "0.80 -0.35 -0.50"}, {"nucleus": "¹⁷O", "count": 1, "place_Å": "-2.36 -3.16 -1.06", "from_the_nearest_atom_with_the_most_spin_Å": 3.61, "neighbours": "4 Hf at 2.11 to 2.34 Å", "spin_on_each_atom": {"HSE06": 0.009, "DD-PBE0": 0.009, "r²SCAN": 0.01, "PBEsol": 0.013}, "spin_in_its_sphere_in_HSE06": {"p": 0.007}, "isotropic_a_MHz": {"HSE06": -3.22, "DD-PBE0": -3.23, "r²SCAN": -4.05, "PBEsol": -3.38}, "core's_part_of_a_in_HSE06_MHz": 1.15, "axial_b_MHz": {"HSE06": -1.59, "DD-PBE0": -1.64, "r²SCAN": -1.85, "PBEsol": -2.08}, "principal_values_in_HSE06_MHz": [-6.39, -1.65, -1.61], "axis_of_b_in_HSE06": "0.49 0.81 0.31", "quadrupole_coupling_eQVzz/h_MHz": {"HSE06": 0.93, "DD-PBE0": 0.93, "r²SCAN": 0.97, "PBEsol": 0.9}, "η_in_HSE06": 0.57}], "agreement_between_methods": {"about": "Each is against HSE06. The overlap is 1 − Σ|s − s′|/Σ(|s| + |s′|) over all atoms, and is 1 where their spins are the same. The counts and the mean are over the shells above that have a principal value of 5 MHz or more in HSE06, and the mean is of the changes' sizes, in the principal value whose axis lies nearest to that of HSE06's largest. DD-PBE0 has nearly HSE06's share of exact exchange in this host, so their agreement is little test.", "DD-PBE0": {"overlap_of_the_atoms'_spins": 0.99, "shells_with_the_same_sign_of_a": "8 of 8", "same_strongest_shell": true, "mean_change_in_the_largest_principal_value_percent": 3}, "r²SCAN": {"overlap_of_the_atoms'_spins": 0.98, "shells_with_the_same_sign_of_a": "8 of 8", "same_strongest_shell": true, "mean_change_in_the_largest_principal_value_percent": 13}, "PBEsol": {"overlap_of_the_atoms'_spins": 0.92, "shells_with_the_same_sign_of_a": "8 of 8", "same_strongest_shell": true, "mean_change_in_the_largest_principal_value_percent": 18}}, "host_crystal": {"space_group": "Pca2_1", "primitive_cell_Å": ["0.0000 5.0301 0.0000", "0.0000 0.0000 5.0588", "5.2461 0.0000 0.0000"], "supercell_matrix": [[-2, 1, -1], [1, -2, -1], [-1, -2, 1]], "nearest_image_Å": 12.4}, "run_times": ["a rough start in PBEsol or PBEsol+U, an HSE06 relaxation, and the couplings in HSE06 and then in the three other methods, in VASP (144 atoms): 5,948 s on 16 vCPUs (Intel Xeon)."]}